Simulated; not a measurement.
{"material": "amorphous As₄₉Sb₁₆S₂₂Se₁₃", "nominal_atomic_percent": {"As": 49.0, "S": 22.0, "Sb": 16.0, "Se": 13.0}, "how_its_cells_were_made": "A learned potential (a NEP) cooled 6 melts of about 100 atoms (starting temperature 1200 K) at 0.7 K/ps, under 0.3 GPa, and another, PET-MAD, annealed them. VASP, in r²SCAN+rVV10 without spin, then relaxed each glass's atoms and volume at 0 K. The melts were cooled under a load, which was chosen to bring six trial glasses near their measured densities. So fast a quench leaves more disorder than a real glass has, and the composition may really crystallise or unmix.", "cell": "Number 1 of 6. One cell's values scatter about the glass's.", "atoms_in_the_cell": {"As": 48, "S": 22, "Sb": 16, "Se": 13}, "structure": {"method": "A learned potential's quench, last relaxed in r²SCAN+rVV10 by our DFT code.", "cubic_cell_side_angstrom": 13.945, "positions_angstrom": {"As": [[10.62, 12.93, 5.31], [11.98, 12.96, 8.89], [7.72, 5.17, 9.23], [9.85, 7.68, 8.24], [2.45, 10.19, 4.12], [11.38, 0.33, 12.59], [11.22, 6.31, 6.75], [11.38, 8.2, 5.14], [2.64, 7.88, 4.99], [10.4, 3.07, 7.25], [6.27, 12.48, 13.43], [5.44, 2.11, 1.93], [13.53, 3.72, 11.51], [1.96, 12.41, 6.83], [5.49, 10.02, 13.29], [4.3, 7.34, 8.3], [3.51, 10.13, 1.85], [6.85, 9.9, 2.37], [0.67, 7.06, 10.31], [10.39, 2.57, 12.66], [0.09, 13.55, 10.06], [5.09, 7.91, 5.27], [3.95, 1.39, 13.94], [3.8, 7.64, 1.77], [13.58, 11.94, 6.21], [11.97, 13.63, 3.3], [5.45, 10.34, 5.18], [9.56, 4.81, 5.76], [7.71, 7.77, 7.0], [5.91, 7.67, 2.97], [0.26, 12.73, 3.96], [0.21, 10.39, 3.04], [9.08, 2.15, 10.57], [10.02, 4.13, 9.43], [7.22, 9.12, 9.95], [1.33, 10.83, 0.86], [2.14, 8.29, 7.39], [11.0, 9.67, 7.2], [12.37, 0.12, 6.7], [10.31, 0.01, 10.39], [7.97, 9.74, 13.11], [0.82, 6.21, 7.9], [7.4, 5.35, 6.81], [1.9, 0.93, 6.77], [5.05, 9.95, 10.82], [9.98, 12.74, 0.19], [8.84, 0.77, 4.98], [7.93, 10.19, 4.61]], "S": [[3.69, 1.89, 3.4], [12.53, 2.81, 1.0], [5.02, 4.22, 1.2], [8.68, 11.92, 8.02], [11.77, 5.59, 3.33], [4.13, 13.09, 13.76], [12.09, 8.44, 0.77], [9.25, 0.27, 1.67], [12.44, 6.71, 10.96], [7.64, 4.5, 12.57], [6.18, 3.52, 9.48], [8.62, 9.06, 1.24], [5.23, 1.75, 12.12], [13.64, 8.21, 5.21], [3.27, 4.56, 5.84], [12.84, 9.36, 8.53], [0.13, 2.72, 4.08], [1.07, 0.2, 1.43], [4.16, 1.18, 7.04], [13.19, 10.4, 11.95], [8.48, 8.0, 4.88], [1.0, 2.15, 12.56]], "Sb": [[8.22, 2.07, 0.23], [11.75, 2.94, 3.31], [12.35, 5.99, 0.89], [1.82, 11.65, 9.4], [5.32, 4.16, 11.74], [0.27, 8.73, 13.49], [0.22, 13.77, 13.01], [0.35, 6.0, 4.27], [11.6, 9.01, 10.65], [4.92, 2.79, 5.36], [7.1, 5.61, 0.85], [3.11, 4.87, 8.32], [8.72, 11.33, 10.44], [6.49, 13.05, 7.73], [1.82, 1.52, 9.38], [1.01, 2.64, 1.69]], "Se": [[8.8, 3.78, 2.05], [6.86, 13.03, 11.09], [5.22, 10.75, 7.53], [0.9, 6.22, 1.66], [4.94, 7.19, 13.66], [6.84, 13.38, 5.07], [1.59, 5.22, 11.57], [13.3, 3.11, 9.28], [8.04, 7.78, 11.77], [11.59, 11.83, 1.73], [3.52, 13.43, 10.08], [8.41, 1.72, 7.17], [3.95, 7.76, 10.65]]}}, "density": {"method": "The volume that VASP's r²SCAN+rVV10 gave after the learned potential's quench.", "known_error": "It was about 4% under the measured density in 32 chalcogenide glasses and films.", "g_per_cm3": 4.46}, "thermal_conductivity": {"method": "Calculated by the harmonic theory of Allen and Feldman, in r²SCAN+rVV10 without spin, by our plane-wave PAW DFT code. That relaxed the cell's atoms again at its volume, to 0.003 eV/Å, and found its force constants by perturbation theory, at 300 eV and Γ. They were interpolated to 4×4×4 wavevectors, with the long-ranged forces of the Born charges. A mode's diffusivity sums its couplings to the others by the heat flux, and we gave that sum's delta function a Gaussian's standard deviation of 0.47 meV, which is four spacings of the lower half of the modes. The modes have Bose–Einstein statistics, and the structure is frozen at every temperature. Anharmonicity, the long free paths of sound waves, any electrons' heat and a film's interfaces are left out.", "known_error": "It usually reads low, and it failed its check on changes. For about 35 chalcogenide glasses and films at room temperature, it gave a median of about 0.75 of the measured value, and 0.6 to 1.15 for eight in ten. Most bulk selenides read about 0.7, as did Ge₂Sb₂Te₅, the best-measured film, while one laboratory's films and two Te-rich glasses mostly read high. It followed the changes among bulk Ge–Ga–Se glasses, but among like tellurides it did worse than assuming none. Other temperatures are unchecked, and many such glasses soften or crystallise below 600 K.", "at_300_k_w_per_m_k": 0.155, "along_x_y_and_z_at_300_k_w_per_m_k": [0.14, 0.147, 0.178], "by_temperature_w_per_m_k": {"100 K": 0.137, "150 K": 0.147, "200 K": 0.151, "250 K": 0.154, "300 K": 0.155, "400 K": 0.156, "500 K": 0.157, "600 K": 0.157}}, "dielectric_response": {"method": "Perturbation theory in r²SCAN+rVV10 by our DFT code, on one shifted k-point, with the ions' part from the harmonic modes at Γ. One soft mode can dominate that part in a cell.", "known_error": "These weren't checked against measurements, and defect levels in a quenched cell's gap can inflate them. In 99 chalcogenide cells the electronic constant was a median 6% above that of a method in VASP, and the static one 9%. In this cell, the program warned that the k-points may be too few for this response.", "electronic_dielectric_constant": 10.4, "static_dielectric_constant": 16.9, "mean_born_charges_e": {"As": 0.43, "S": -2.02, "Sb": 2.81, "Se": -1.61}}, "run_times": ["r²SCAN+rVV10 relaxation, perturbation theory with a field and Allen–Feldman sums in our DFT code (99 atoms): 747 s on 16 vCPUs (AMD EPYC)."]}